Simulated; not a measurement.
{"step": "CH3CHO* → CH3CO* + H*", "face": "η₂-CuAl(001)", "about": "Part of a network of reactions for the thermal atomic layer deposition of CuAl on itself. The slab was cut from the crystal at rev-vdW-DF2's lattice (a = 12.064, b = 4.085, c = 6.914 Å), and is 11.3 Å thick, with its lowest 70% of atoms held and Al and Cu outermost. That cell is monoclinic, with β = 124.9°. In rev-vdW-DF2 it had the lowest surface energy of 43 endings of 6 low-index faces that aren't polar, each in its smallest cell, at chemical potentials midway between those of the film's equilibria with its two neighbouring solids. In rev-vdW-DF2's tests of this slab with Cl, CO and an adatom, a finer k-mesh than the energies' moved an energy of adsorption by up to 0.02 eV (1.6%), a wider cell (where the site was the same) by 0.01 eV (1.1%), and more held layers by 0.05 eV (3.6%), where the percentages are of those energies' mean size. The film is taken to be this form of the crystal, though it may grow in another, or be amorphous.", "method": "Plane-wave PAW DFT in our DFT code. rev-vdW-DF2 made the structures and vibrations, from starts that learned potentials proposed, and r²SCAN+rVV10, optB88-vdW and RPBE are single points on those structures. optB88-vdW is close kin to rev-vdW-DF2, so their agreement shows little, and RPBE has no dispersion, so it binds large fragments too weakly. A star marks what is adsorbed. Each fragment is alone in its cell on a clean face, where a film that grows is crowded and rough. Energies are electronic, with no zero-point energy unless they say so. The slab is Al60Cu55, with its lowest 80 atoms held, in a cell of 1.23 nm² by 27.5 Å, with a dipole correction. Its k-mesh is 2×2 shifted for structures and 3×3 shifted for energies, which are extrapolated from a Gaussian smearing of 0.2 eV. Each energy had a search for lower electronic states. rev-vdW-DF2's also tested for a magnet, and the other methods have spin only where it found one. Wavenumbers are with the slab held still, so by the reduced mass the stretch of a bond to one of its atoms is too low, by up to about half where that atom is much the lighter. Reactants and products are each at their lowest found, and apart, from runs that aren't among those timed here. Free molecules and solids were relaxed in rev-vdW-DF2 too, in cells and meshes of their own, and each method has one cutoff for them and the slab. Atoms count as bonded within 1.22 times the sum of their covalent radii plus 0.1 Å, and hollows of different stacking aren't told apart.", "search": "The learned potential PET-MAD began 18 scans and 40 guesses with the bonds half made, and refined the lowest, which it also tried at 24 other places. Another learned potential climbed from 32 copies of the lowest tops. DFT tried 2 of the lowest paths, and a lower one may exist. Moves between sites and conformers are taken to be faster than the step. One calculator jumped between all these structures, which is the likely cause of any warning on its trajectory's energy.", "known_errors": ["Against 15 barriers of small molecules on Ru, Rh, Ir and NiAl, derived from measurements (three are those of functionals that match molecular beams, one of them RPBE), the mean absolute error was 0.41 eV (46% of the mean size) in rev-vdW-DF2, 0.50 (55%) in r²SCAN+rVV10, 0.35 (39%) in optB88-vdW and 0.16 (18%) in RPBE. On average rev-vdW-DF2 put the 7 from the gas 0.56 eV (77%) too low, the 5 splittings on the surface 0.29 eV (31%) too low and the 3 recombinations 0.28 eV (22%) too high. In rev-vdW-DF2, 29 differences between them of over 0.2 eV (0.87 on average) were 58% off, and 86% had the right sign. So rev-vdW-DF2 missed our pass mark (0.2 eV and 25%, with differences under 50% off and 85% right in sign). RPBE met it. Trends between faces are barely tested. No measured case had a halogen, a precursor or a large ligand, or was on Mo or a silicide.", "A random 162 steps were searched again on PET-MAD alone, about three times as hard and from another seed. In rev-vdW-DF2 its top was over 0.1 eV lower (about 14% of a typical barrier) in 24, and that much higher in 11. Only 10 of the lower ones were converged saddles that lead to the products, and those were at most 0.5 eV lower.", "As a test of the program alone, VASP made r²SCAN+rVV10 single points on the same structures for 1099 steps of smaller fragments without spin. Its barriers differed from our DFT code's by a mean 0.004 eV (0.6% of their mean size), and by at most 0.03."], "outcome": "The top is a saddle that was converged on DFT's forces, with a negative curvature along its mode. DFT relaxations from its two sides gave the structures before and after it. Those could stop at 0.05 eV/Å, so either may be a shelf and no true minimum.", "top_above_the_reactants_eV": {"rev-vdW-DF2": 0.67, "r²SCAN+rVV10": 0.67, "optB88-vdW": 0.67, "RPBE": 0.7, "range": "0.03 eV, 4% of their mean size (0.00 eV without RPBE)"}, "top_above_the_free_molecule_eV": {"rev-vdW-DF2": -1.27, "r²SCAN+rVV10": -1.29, "optB88-vdW": -1.43, "RPBE": -0.52, "range": "0.91 eV, 81% of their mean size (0.16 eV without RPBE)", "signs": "agree"}, "reaction_energy_eV": {"rev-vdW-DF2": 0.47, "r²SCAN+rVV10": 0.46, "optB88-vdW": 0.44, "RPBE": 0.42, "range": "0.05 eV, 11% of their mean size (0.03 eV without RPBE)", "signs": "agree"}, "rates": {"about": "By transition-state theory, at kT/h over the highest in free energy of the top and the two sides, with no tunnelling, diffusion or count of equivalent paths. Where two fragments meet, a constant is per site, and is to be multiplied by both coverages. The adsorbate's atoms vibrate harmonically on a rigid slab, with imaginary modes and those under 50 cm⁻¹ raised to that, which understates the entropy of what is loosely bound.", "°C": [200, 300, 400], "forward": {"rev-vdW-DF2_zero_point_change_to_the_top_eV": -0.16, "rev-vdW-DF2_prefactor_over_the_top_at_300_°C_per_s": "4.2e+12", "log10_rate_constant_per_s": {"rev-vdW-DF2": [7.1, 8.1, 8.8], "r²SCAN+rVV10": [7.0, 8.1, 8.8], "optB88-vdW": [7.1, 8.1, 8.8], "RPBE": [6.8, 7.8, 8.6], "range": [0.3, 0.3, 0.2], "range_without_RPBE": [0.1, 0.0, 0.0]}}, "backward": {"rev-vdW-DF2_zero_point_change_to_the_top_eV": -0.02, "rev-vdW-DF2_prefactor_over_the_top_at_300_°C_per_s": "1.2e+12", "log10_rate_constant_per_s": {"rev-vdW-DF2": [10.1, 10.5, 10.7], "r²SCAN+rVV10": [9.9, 10.3, 10.6], "optB88-vdW": [9.8, 10.2, 10.5], "RPBE": [9.3, 9.8, 10.1], "range": [0.8, 0.7, 0.6], "range_without_RPBE": [0.3, 0.3, 0.2]}}, "from_the_gas": {"about": "Of an ideal gas that is trapped at every collision, and then either leaves or takes this step, on 15 sites a nm².", "collisions_per_site_and_s_at_10_Pa": [12000.0, 11000.0, 10000.0], "log10_chance_per_collision": {"rev-vdW-DF2": [0.0, 0.0, 0.0], "r²SCAN+rVV10": [0.0, 0.0, 0.0], "optB88-vdW": [0.0, 0.0, 0.0], "RPBE": [0.0, -0.2, -0.5], "range": [0.0, 0.2, 0.5], "range_without_RPBE": [0.0, 0.0, 0.0]}}}, "in_rev-vdW-DF2": {"apart": {"CH3CHO*": "C to 1 Al; O to 1 Al", "CH3CO*": "C to 1 Al; O to 1 Al", "H*": "H to 1 Al"}, "along_the_path": {"before": {"eV_against_the_top_on_the_structures_mesh": -0.61, "parting_C5–H6_Å": 1.11, "bonded": "C to 1 Al; O to 1 Al"}, "top": {"eV_against_the_top_on_the_structures_mesh": 0.0, "parting_C5–H6_Å": 1.83, "bonded": "C to 1 Al; H to 1 Al; O to 1 Al"}, "after": {"eV_against_the_top_on_the_structures_mesh": -0.16, "parting_C5–H6_Å": 2.89, "bonded": "C to 1 Al; H to 1 Al; O to 1 Al"}}, "at_the_top": {"bonds_to_the_slab_Å": {"C5–Al(s)": [2.06], "H6–Al(s)": [1.7], "O7–Al(s)": [1.85]}, "own_bonds_Å": {"C1–H2": 1.1, "C1–H3": 1.11, "C1–H4": 1.1, "C1–C5": 1.5, "C5–O7": 1.31}, "bader_charge_e": -1.61, "bader_charges_e": {"C1": 0.02, "H2": 0.01, "H3": 0.03, "H4": 0.03, "C5": 0.19, "H6": -0.56, "O7": -1.32}, "work_function_eV": {"clean": 4.09, "with_it": 4.08}, "largest_move_of_a_slab_atom_Å": 0.44, "wavenumbers_cm-1": "521i 122 164 192 212 273 318 446 583 699 904 971 1095 1249 1328 1402 1417 1422 2920 2984 3032", "structure_Å": "C1 0.00 0.00 3.24; H2 1.10 -0.04 3.27; H3 -0.32 1.00 3.58; H4 -0.43 -0.74 3.93; C5 -0.52 -0.18 1.84; H6 0.39 -1.74 1.56; O7 -1.79 -0.46 1.77; Al(s) 0.36 0.64 0.15; Al(s) 0.59 -2.78 0.23; Al(s) -2.74 -0.80 0.22"}}, "notes": ["No barrier was sought between the gas and its adsorbed state."], "run_times": ["a search for a fragment's poses with the learned potential PET-MAD (122 atoms): 902 s on 16 vCPUs (Intel Xeon).", "a search for a step's saddles with the learned potential PET-MAD (122 atoms): 2,070 s on 16 vCPUs (AMD EPYC).", "rev-vdW-DF2 search for a saddle and its ends in our DFT code, with the learned potential PET-MAD choosing the steps (122 atoms): 742 s on 16 vCPUs (AMD EPYC).", "rev-vdW-DF2 relaxation of a slab in our DFT code (115 atoms): 109 s on 16 vCPUs (Intel Xeon).", "rev-vdW-DF2 single point on a slab in our DFT code, with a search for lower electronic states, 3 runs (115 to 122 atoms): 61 to 696 s each on 16 vCPUs (Intel Xeon).", "r²SCAN+rVV10 single point on a slab in our DFT code, with a search for lower electronic states, 2 runs (115 to 122 atoms): 171 to 485 s each on 16 vCPUs (AMD EPYC, Intel Xeon).", "optB88-vdW single point on a slab in our DFT code, with a search for lower electronic states, 2 runs (115 to 122 atoms): 247 to 266 s each on 16 vCPUs (Intel Xeon).", "RPBE single point on a slab in our DFT code, with a search for lower electronic states, 2 runs (115 to 122 atoms): 43 to 51 s each on 16 vCPUs (AMD EPYC).", "searches for saddles and their ends with a learned potential, and not DFT (122 atoms): 18 s on one shared H100.", "rev-vdW-DF2 force constants of an adsorbate by finite differences in our DFT code, 2 runs (122 atoms): 408 to 1,695 s each on 16 vCPUs (AMD EPYC, Intel Xeon)."]}